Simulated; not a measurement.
{"formula": "LaAg2MnCl8", "space_group": "P-1", "property": "relaxed structure and formation energy", "method": {"name": "r²SCAN+U+rVV10 (U = 1.7 eV on Mn)", "program": "dft", "known_error": "On oxides and halides with a U in our tests, it missed measured formation enthalpies by 0.03 eV per atom and volumes by 2% on average. Its competing phases and elements may have used any of our builds. Put on one zero, their energies agreed within 0.13 meV per atom in nine of ten, but about one magnetic run in fifty ended in another state."}, "notes": ["A learned potential took the relaxation's first steps, and DFT finished it. No distortion of lower symmetry was looked for, except any that an order of spins or orbitals brings, so the crystal may be unstable against one.", "The hull is built from a list of measured and predicted phases of these elements, in the same method. Most of those were relaxed by a learned potential and then loosely by DFT, which in a few left the potential's cell as it was.", "The energies of the metals with a U, and of O₂, F₂ and Cl₂, each have a shift that is fitted to measured formation enthalpies.", "A label such as Cl1 counts that element's sites, in the structure's order.", "The formation energy is relative to fcc Ag, double hcp La, Mn's fitted energy and Cl₂'s fitted energy.", "Our list of phases has no other structure of this formula, so none was compared.", "In our tests on five chlorides and bromides, the gap in r²SCAN with a U was up to 1.5 eV too narrow.", "r²SCAN+U+rVV10 can choose the wrong magnetic order, or give one to a crystal that really has none."], "caution": "Some of these results are doubtful; see the notes after them.", "values": {"formation_energy_eV_per_atom": -1.481, "energy_above_hull_meV_per_atom": 95, "band_gap_eV": 0.49, "gap_is_direct": false, "least_direct_gap_eV": 0.58, "density_g_per_cm3": 3.9, "volume_Å3_per_atom": 24.61, "magnetic_order": "ferromagnetic", "kind_of_order_is_decided_in_this_method": false, "net_moment_μB_per_formula_unit": 4.0, "dimensions_of_bonding": 3, "is_polar": false, "nearest_neighbours_Å": {"Mn–Cl": 2.29, "Ag–Cl": 2.5, "La–Cl": 2.76}, "neighbours": {"Ag": "6 Cl (4 at 2.50 to 2.82 and 2 at 3.24 to 3.34 Å) [1 more Cl at 3.70 Å]", "La": "6 Cl (2 at 2.76, 2 at 2.84 and 2 at 2.88 Å) [LaCl₆ octahedron, angles 74 to 106°]", "Mn": "6 Cl (2 at 2.29, 2 at 2.36 and 2 at 2.63 Å) [MnCl₆ octahedron, uneven bonds]", "Cl1": "1 Mn at 2.36 Å, 1 La at 2.88 Å and 1 Ag at 3.24 Å", "Cl2": "1 Mn at 2.29 Å and 2 Ag at 2.50 and 3.34 Å", "Cl3": "1 Ag at 2.61 Å, 1 Mn at 2.63 Å and 1 La at 2.84 Å", "Cl4": "2 Ag at 2.57 and 2.82 Å and 1 La at 2.76 Å"}, "shortest_distances_of_other_pairs_Å": {"Ag–Mn": 3.82}, "lowest_mixture_of_other_formulas": [{"formula": "LaCl3", "space_group": "P6_3/m", "share_of_atoms": 0.333, "formation_energy_eV_per_atom": -2.787, "structure_is_from": "the Materials Project"}, {"formula": "MnCl2", "space_group": "R-3m", "share_of_atoms": 0.25, "formation_energy_eV_per_atom": -1.635, "structure_is_from": "the Materials Project"}, {"formula": "Ag3Cl5", "space_group": "C2/m", "share_of_atoms": 0.222, "formation_energy_eV_per_atom": -0.551, "structure_is_by_analogy": true}, {"formula": "Ag3Cl4", "space_group": "P-1", "share_of_atoms": 0.194, "formation_energy_eV_per_atom": -0.596, "structure_is_by_analogy": true}], "energy_above_that_mixture_meV_per_atom": 95}, "structure": {"cell": {"a": 6.119, "b": 6.42, "c": 8.109, "alpha": 88.91, "beta": 107.95, "gamma": 102.63}, "sites": [["Ag", "2i", 0.2465, 0.5235, 0.7761], ["La", "1a", 0, 0, 0], ["Mn", "1b", 0, 0, 0.5], ["Cl", "2i", 0.2125, 0.8688, 0.3424], ["Cl", "2i", 0.2221, 0.3377, 0.5013], ["Cl", "2i", 0.2924, 0.9368, 0.8016], ["Cl", "2i", 0.2593, 0.4147, 0.0845]], "relaxed_in": "r²SCAN+U+rVV10 (U = 1.7 eV on Mn)", "before_relaxation": {"source": "a calculated one from the Alexandria database", "space_group": "P-1", "cell": {"a": 6.696, "b": 6.759, "c": 8.089, "alpha": 91.95, "beta": 103.59, "gamma": 102.91}, "sites": [["Ag", "2i", 0.3093, 0.5394, 0.7928], ["La", "1a", 0, 0, 0], ["Mn", "1b", 0, 0, 0.5], ["Cl", "2i", 0.1841, 0.8755, 0.3259], ["Cl", "2i", 0.2229, 0.3114, 0.52], ["Cl", "2i", 0.2563, 0.9074, 0.7921], ["Cl", "2i", 0.2585, 0.3907, 0.0777]]}}, "notes_on_the_results": {"notes": ["Another state ties with parallel spins, which are shown by convention.", "Through its 6 Cl, Ag shares edges with 2 Ag, 1 La and 2 Mn, and corners with 2 La. Through its 6 Cl, La shares edges with 2 Ag and 2 Mn, and corners with 4 Ag. Through its 6 Cl, Mn shares edges with 4 Ag and 2 La.", "The magnetic order is undecided, since the lowest states are too close to rank with confidence.", "Occupations of the d shells' natural orbitals, out of 1 for each spin, with U = 1.7 eV on Mn: Mn, majority 1.00 × 3, 0.99, 0.65 and minority 0.24, 0.13, 0.07, 0.06, 0.04.", "The electrons with a U may settle in several states, and this is the lowest that a search found in this cell.", "The band gap is indirect, from the zone-boundary point k = (0.5, 0, −0.5) to the zone-boundary point k = (−0.5, 0.5, 0.5). Both edges of the gap belong to the majority spin. The least direct gap within one spin lies at a point near k = (−0.4, 0.44, 0.61). Here k is in the reciprocal axes of the conventional cell."]}, "run_times": {"relaxation_and_ground_state": ["The learned potential PET-OMat, first guess at the structure, which DFT may not use (12 atoms): 13 s on 4 vCPUs (AMD EPYC).", "r²SCAN+U+rVV10 single point, 22 runs (spin-polarised): from 7 s (12 atoms, 48 k-points, light settings) to 47 s (12 atoms, 144 k-points) on 16 vCPUs, summing to 6.6 min.", "r²SCAN+U+rVV10 single point, 2 runs (12 atoms, 18 k-points, spin-polarised, light settings): 18 s each on 4 vCPUs (Intel Xeon).", "r²SCAN+U+rVV10 search for the lowest filling of the orbitals, 2 runs (12 atoms, 12 k-points, spin-polarised, light settings): 37 to 51 s each on 4 vCPUs (Intel Xeon).", "r²SCAN+U+rVV10 relaxation, 2 runs (12 atoms, spin-polarised): 20 s (75 k-points, 2 steps) and 51 s (72 k-points, 8 steps) on 16 vCPUs (Intel Xeon).", "r²SCAN+U+rVV10 single point with band energies, 3 runs (12 atoms, 144 k-points, spin-polarised): from 22 s (bands at 15 k-points) to 53 s (bands at 267 k-points) on 16 vCPUs (Intel Xeon), summing to 1.8 min.", "Together these used 2.7 vCPU-hours."]}}